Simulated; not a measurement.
{"material": "amorphous Al₀.₅Ga₀.₅O₀.₉₁N₀.₃₉ on monolayer WS₂", "family": "amorphous insulators on monolayer channels", "design": {"channel": "WS2", "host": "Al", "guest": "Ga", "share": 0.5, "nitrogen": 0.3}, "what": "one periodic stack of amorphous Al₀.₅Ga₀.₅O₀.₉₁N₀.₃₉ and monolayer WS₂, with two interfaces", "formula": "Al31Ga31W12H8N26O58S24", "method": "A stack is periodic, with one perfect trigonal prismatic sheet of 12 formula units between the two faces of a film of the insulator. The film was melted and quenched alone by the learned potential PET-MAD, with every mass set to 25 u, and four hydrogens on each face, which extra anions balance (two H₂O in an oxide). Restraints kept it within 21 Å, the anions apart, and each hydrogen on an anion near its face. That potential, with D3's dispersion, laid the sheet on the film and set the stack's height. Then r²SCAN+rVV10 relaxed its atoms for up to about eight steps at Γ, and r²SCAN at one other k-point lined up the sheet and the film's middle by the potentials at their atoms. The insulator's edges are medians over 6 cells of the glass alone, which PET-MAD quenched and r²SCAN relaxed. They are from PBE0 with 1/ε∞ of exact exchange, in one snapshot of PET-MAD's zero-point and 300 K vibrations. The sheet is cut from the 2H crystal, as r²SCAN+rVV10 relaxes that. Its edges are the free sheet's in HSE06, each moved as spin–orbit coupling moves r²SCAN's. The code is our DFT code, but for the crystal, the spin–orbit shifts and the glass's ε∞, which are VASP's.", "check_against_measurements": {"summary": "This method failed its check, against 20 barriers for holes by photoemission on MoS₂ and WS₂ of one or more layers. A change of insulator was 1.31 eV off (root mean square), where 0.5 was allowed and predicting no change gives 1.28. The values were 1.0 eV off, and the worst, one each of TiO₂ and ZnO, 2.5 eV. Three changes of channel on silica were 0.95 eV off, against 0.57. Six conduction edges by internal photoemission were from 0.4 eV too low to 1.4 eV too high. These figures are from before hydrogen was tethered to the anions in the melt. The channel's gap, which the barrier for electrons subtracts, is unchecked, as are the density, the permittivity and the bonds.", "properties": {}}, "caveats": ["The barriers rest on the dipoles of the film's faces, which the potential and the assumed amount of hydrogen set, and the standard errors leave that out. The potential feels no long-range field, and nothing keeps a film unpolarised. So a stack's barriers are for the film's middle, between faces whose own can differ by 2 eV. An insulator that is grown on a sheet may meet it quite differently, and its screening of the sheet's gap isn't included.", "A stack has a gap if r²SCAN gives it over 0.3 eV at its one k-point. The others are averaged in, and the mean is unsound if they are the majority.", "By our own rule, a cell is partly crystallised if its cations' strongest Bragg peak is over half a perfect crystal's. Glassy ones have 0.15 to 0.4 of it, and some lie between.", "The hybrid's gaps of these glasses can miss those of real films by about 2 eV either way. Silica's is 9.9 eV against a measured 8.9 (Afanas'ev and Stesmans, 2000).", "The quick quench leaves defects in some films, such as molecules of water, or silicon with under four anions."], "against_photoemission": "This very pair wasn't compared. In the check's Al₂O₃ on monolayer WS₂, the barrier for holes is 0.32 eV above one group's measured value. Nitrogen moves the valence edge, and this design may miss by another amount.", "this_stack": {"electron_barrier_ev": 0.642, "hole_barrier_ev": 1.549, "r2scan_gap_at_one_k_point_ev": 1.464}, "mean_of_all_stacks": {"electron_barrier_ev": 0.538, "hole_barrier_ev": 1.65, "percent_with_a_gap": 100.0}, "partly_crystallised": false, "strongest_bragg_peak_of_the_cations": 0.17, "closest_pair_across_without_hydrogen": {"atoms": "S–N", "angstrom": 3.01}, "hydrogens_on_no_anion": 0, "oxygens_with_two_or_more_hydrogens": 0, "quench_ps": 14.7, "structure_from_learned_potential": {"lattice_angstrom": [[10.97, 0.0, 0.0], [-5.485, 9.5, 0.0], [0.0, 0.0, 26.548]], "sites_fractional": [["W", 0.1744, 0.6541, 0.0531], ["S", 0.8401, 0.3204, 0.9947], ["S", 0.8406, 0.3195, 0.1122], ["W", 0.3402, 0.9866, 0.0533], ["S", 0.0071, 0.6533, 0.9944], ["S", 0.0082, 0.655, 0.1121], ["W", 0.1731, 0.1525, 0.0536], ["S", 0.8407, 0.8197, 0.9936], ["S", 0.84, 0.8204, 0.1113], ["W", 0.3405, 0.4866, 0.0534], ["S", 0.0082, 0.1541, 0.9937], ["S", 0.006, 0.1533, 0.1118], ["W", 0.5075, 0.82, 0.0528], ["S", 0.1745, 0.4874, 0.9943], ["S", 0.174, 0.4875, 0.1118], ["W", 0.5074, 0.3196, 0.0539], ["S", 0.1746, 0.9873, 0.9941], ["S", 0.1736, 0.9864, 0.1123], ["W", 0.6742, 0.6528, 0.0525], ["S", 0.3396, 0.3183, 0.9958], ["S", 0.3402, 0.3203, 0.1127], ["W", 0.8405, 0.9871, 0.0524], ["S", 0.5064, 0.6522, 0.994], ["S", 0.5089, 0.6537, 0.111], ["W", 0.6737, 0.1527, 0.0534], ["S", 0.3409, 0.8208, 0.994], ["S", 0.3412, 0.8206, 0.1117], ["W", 0.8412, 0.4872, 0.0538], ["S", 0.5068, 0.1534, 0.9949], ["S", 0.5075, 0.1526, 0.1125], ["W", 0.0077, 0.8206, 0.0529], ["S", 0.6751, 0.4853, 0.9952], ["S", 0.6741, 0.4877, 0.1124], ["W", 0.0075, 0.3201, 0.0529], ["S", 0.6737, 0.9873, 0.994], ["S", 0.6742, 0.986, 0.1116], ["Ga", 0.0421, 0.769, 0.7383], ["O", 0.5417, 0.8839, 0.5232], ["Al", 0.9111, 0.8388, 0.8253], ["O", 0.4066, 0.8562, 0.7368], ["Ga", 0.6076, 0.3306, 0.6816], ["Al", 0.6144, 0.6822, 0.4355], ["O", 0.8711, 0.408, 0.3606], ["O", 0.6635, 0.2278, 0.8885], ["Ga", 0.5244, 0.1113, 0.4529], ["Al", 0.1825, 0.7236, 0.314], ["N", 0.9303, 0.3252, 0.7832], ["Al", 0.7338, 0.5426, 0.7765], ["Ga", 0.1208, 0.4106, 0.8067], ["Ga", 0.2446, 0.5277, 0.5998], ["O", 0.8916, 0.1294, 0.5301], ["O", 0.1115, 0.6003, 0.6113], ["O", 0.6572, 0.2817, 0.2718], ["O", 0.5877, 0.5619, 0.7973], ["O", 0.5382, 0.4903, 0.4427], ["O", 0.4039, 0.4785, 0.2817], ["O", 0.2968, 0.1801, 0.2834], ["N", 0.5001, 0.363, 0.3461], ["Al", 0.677, 0.1192, 0.2842], ["O", 0.7146, 0.0878, 0.4537], ["O", 0.55, 0.6988, 0.8725], ["N", 0.5141, 0.4224, 0.899], ["Ga", 0.4404, 0.7998, 0.4657], ["N", 0.4565, 0.6868, 0.4187], ["N", 0.8365, 0.5976, 0.4386], ["N", 0.7252, 0.0283, 0.713], ["O", 0.2272, 0.4089, 0.3623], ["Ga", 0.2157, 0.8207, 0.4317], ["N", 0.658, 0.0369, 0.6024], ["Al", 0.9552, 0.9075, 0.6444], ["Ga", 0.2965, 0.6067, 0.3779], ["N", 0.6922, 0.9959, 0.3391], ["O", 0.6871, 0.4132, 0.8287], ["Al", 0.1006, 0.2358, 0.6665], ["O", 0.5697, 0.9367, 0.879], ["O", 0.9319, 0.2071, 0.3981], ["O", 0.5944, 0.7923, 0.7784], ["O", 0.7773, 0.5742, 0.2854], ["Al", 0.2296, 0.2509, 0.7687], ["O", 0.1793, 0.1946, 0.5594], ["O", 0.6184, 0.7077, 0.3012], ["O", 0.4959, 0.0543, 0.3137], ["Al", 0.2467, 0.0019, 0.8189], ["O", 0.1879, 0.8263, 0.7932], ["O", 0.2435, 0.4133, 0.65], ["O", 0.069, 0.2088, 0.7328], ["Al", 0.8414, 0.5046, 0.4931], ["O", 0.7975, 0.7169, 0.8746], ["O", 0.8673, 0.2658, 0.2778], ["Ga", 0.1901, 0.8058, 0.6292], ["Ga", 0.5977, 0.5277, 0.3044], ["Ga", 0.911, 0.42, 0.6174], ["Ga", 0.9554, 0.5831, 0.3914], ["Al", 0.41, 0.4762, 0.6812], ["Al", 0.0491, 0.8363, 0.5287], ["O", 0.4635, 0.1916, 0.5878], ["N", 0.2427, 0.0974, 0.7641], ["O", 0.9148, 0.3973, 0.4631], ["N", 0.9403, 0.312, 0.6643], ["Al", 0.1095, 0.2569, 0.3969], ["Al", 0.3189, 0.3297, 0.325], ["O", 0.191, 0.8463, 0.5622], ["O", 0.0158, 0.6049, 0.2835], ["Ga", 0.661, 0.8821, 0.8383], ["O", 0.4068, 0.4049, 0.5481], ["Ga", 0.8809, 0.1244, 0.7614], ["N", 0.9562, 0.0804, 0.6348], ["O", 0.0787, 0.9621, 0.8523], ["Ga", 0.5712, 0.5255, 0.5143], ["Al", 0.2409, 0.3406, 0.5174], ["O", 0.5045, 0.6492, 0.7029], ["Al", 0.6439, 0.2965, 0.5621], ["Al", 0.5343, 0.2871, 0.8712], ["N", 0.1545, 0.6689, 0.3843], ["Ga", 0.2097, 0.0984, 0.4349], ["O", 0.965, 0.7476, 0.361], ["N", 0.4022, 0.1037, 0.8572], ["O", 0.8007, 0.8025, 0.6763], ["O", 0.1754, 0.2558, 0.459], ["Ga", 0.8386, 0.4288, 0.2921], ["Al", 0.6934, 0.059, 0.5258], ["O", 0.2511, 0.725, 0.4847], ["O", 0.6059, 0.1593, 0.518], ["Al", 0.8058, 0.1087, 0.6502], ["Al", 0.6094, 0.5782, 0.8639], ["Al", 0.997, 0.0797, 0.5682], ["Al", 0.8186, 0.2837, 0.4121], ["Al", 0.5032, 0.8425, 0.5886], ["Ga", 0.1363, 0.0189, 0.3126], ["N", 0.8613, 0.992, 0.8202], ["N", 0.1004, 0.9048, 0.4601], ["O", 0.6764, 0.441, 0.525], ["O", 0.2395, 0.1792, 0.6552], ["Al", 0.5385, 0.3496, 0.4125], ["Al", 0.4459, 0.6597, 0.2749], ["Al", 0.3559, 0.2682, 0.6013], ["O", 0.3553, 0.4166, 0.7443], ["N", 0.8838, 0.7189, 0.7756], ["N", 0.3571, 0.7288, 0.3171], ["Ga", 0.6741, 0.8264, 0.7119], ["O", 0.4246, 0.6631, 0.5957], ["N", 0.489, 0.1267, 0.692], ["N", 0.4187, 0.9346, 0.4211], ["Ga", 0.4866, 0.9061, 0.3531], ["O", 0.4022, 0.1929, 0.4457], ["Al", 0.2556, 0.7267, 0.7637], ["Ga", 0.9708, 0.3242, 0.5161], ["O", 0.9718, 0.6459, 0.529], ["Ga", 0.7685, 0.8705, 0.3256], ["O", 0.6498, 0.2733, 0.4173], ["Ga", 0.281, 0.0688, 0.6998], ["N", 0.7773, 0.84, 0.4021], ["O", 0.4931, 0.3974, 0.6509], ["N", 0.108, 0.8769, 0.6751], ["O", 0.6417, 0.0133, 0.2311], ["Ga", 0.4806, 0.2108, 0.3025], ["Al", 0.4601, 0.6042, 0.7697], ["O", 0.8522, 0.3662, 0.5527], ["O", 0.7187, 0.367, 0.6243], ["O", 0.3826, 0.8745, 0.6251], ["N", 0.161, 0.1344, 0.3694], ["O", 0.9336, 0.898, 0.2918], ["N", 0.7521, 0.4166, 0.7322], ["N", 0.1763, 0.2893, 0.8323], ["Ga", 0.9393, 0.4273, 0.7199], ["Al", 0.5404, 0.0632, 0.857], ["O", 0.6574, 0.7094, 0.5007], ["Ga", 0.9127, 0.79, 0.4227], ["N", 0.1575, 0.4493, 0.5362], ["O", 0.1543, 0.8653, 0.2936], ["Ga", 0.7471, 0.3071, 0.7937], ["O", 0.0893, 0.6191, 0.7279], ["O", 0.9716, 0.9042, 0.5714], ["Ga", 0.5049, 0.0686, 0.6258], ["Ga", 0.1407, 0.6473, 0.5382], ["O", 0.6205, 0.1134, 0.7936], ["Ga", 0.0427, 0.1117, 0.8492], ["Al", 0.551, 0.023, 0.7341], ["O", 0.2804, 0.5881, 0.7905], ["Al", 0.9514, 0.7353, 0.2954], ["Ga", 0.7769, 0.0138, 0.4047], ["N", 0.4367, 0.7027, 0.2102], ["H", 0.9388, 0.2679, 0.2995], ["H", 0.7147, 0.0423, 0.2067], ["H", 0.4742, 0.8065, 0.2033], ["H", 0.3467, 0.6437, 0.1908], ["H", 0.4227, 0.4014, 0.9153], ["H", 0.8181, 0.7482, 0.9096], ["H", 0.72, 0.2434, 0.9183], ["H", 0.5104, 0.715, 0.9025]]}, "structure_after_r2scan": {"lattice_angstrom": [[10.97, 0.0, 0.0], [-5.485, 9.5, 0.0], [0.0, 0.0, 26.548]], "sites_fractional": [["W", 0.1794, 0.6063, 0.0539], ["S", 0.8459, 0.2732, 0.9956], ["S", 0.846, 0.2719, 0.1137], ["W", 0.3455, 0.9401, 0.0537], ["S", 0.0122, 0.6056, 0.9951], ["S", 0.0139, 0.607, 0.1136], ["W", 0.1786, 0.1055, 0.0545], ["S", 0.8462, 0.7727, 0.9954], ["S", 0.8461, 0.7727, 0.1131], ["W", 0.3468, 0.4398, 0.0544], ["S", 0.0128, 0.1063, 0.9948], ["S", 0.0122, 0.1061, 0.1135], ["W", 0.5129, 0.7727, 0.0543], ["S", 0.18, 0.4395, 0.9951], ["S", 0.1797, 0.4399, 0.1133], ["W", 0.5132, 0.273, 0.0545], ["S", 0.1788, 0.9398, 0.9948], ["S", 0.1796, 0.9393, 0.1135], ["W", 0.6786, 0.6051, 0.0542], ["S", 0.345, 0.271, 0.996], ["S", 0.3461, 0.2728, 0.1137], ["W", 0.8459, 0.94, 0.0542], ["S", 0.5128, 0.6066, 0.9954], ["S", 0.5133, 0.6066, 0.1135], ["W", 0.6788, 0.1056, 0.0544], ["S", 0.3462, 0.7729, 0.9946], ["S", 0.3457, 0.7743, 0.1122], ["W", 0.8464, 0.4398, 0.055], ["S", 0.5124, 0.1062, 0.9953], ["S", 0.5121, 0.1055, 0.1136], ["W", 0.0136, 0.773, 0.0542], ["S", 0.6808, 0.4391, 0.9957], ["S", 0.6792, 0.4396, 0.114], ["W", 0.013, 0.2727, 0.0542], ["S", 0.6796, 0.9396, 0.995], ["S", 0.679, 0.9386, 0.1134], ["Ga", 0.0391, 0.78, 0.7381], ["O", 0.5415, 0.8957, 0.5227], ["Al", 0.9068, 0.8503, 0.8247], ["O", 0.4041, 0.8672, 0.737], ["Ga", 0.607, 0.343, 0.6813], ["Al", 0.6148, 0.6953, 0.4348], ["O", 0.8685, 0.4191, 0.3598], ["O", 0.6622, 0.2382, 0.8886], ["Ga", 0.5224, 0.1237, 0.4528], ["Al", 0.1831, 0.7352, 0.3129], ["N", 0.9276, 0.335, 0.7829], ["Al", 0.7297, 0.5527, 0.7776], ["Ga", 0.1187, 0.4203, 0.8058], ["Ga", 0.2417, 0.5383, 0.5996], ["O", 0.8901, 0.1401, 0.5298], ["O", 0.1077, 0.6096, 0.6109], ["O", 0.6577, 0.2925, 0.2714], ["O", 0.5823, 0.5704, 0.7988], ["O", 0.5363, 0.5026, 0.4424], ["O", 0.4053, 0.49, 0.2815], ["O", 0.297, 0.1915, 0.2833], ["N", 0.5008, 0.3737, 0.3455], ["Al", 0.6775, 0.1307, 0.2842], ["O", 0.7149, 0.1012, 0.4534], ["O", 0.5391, 0.7085, 0.8726], ["N", 0.5146, 0.4336, 0.9022], ["Ga", 0.4406, 0.8134, 0.4648], ["N", 0.4602, 0.7045, 0.4168], ["N", 0.8344, 0.6084, 0.4374], ["N", 0.7231, 0.0387, 0.7128], ["O", 0.2288, 0.4211, 0.3622], ["Ga", 0.2158, 0.832, 0.4308], ["N", 0.6555, 0.0486, 0.6022], ["Al", 0.9546, 0.918, 0.6439], ["Ga", 0.2971, 0.6187, 0.3771], ["N", 0.6931, 0.0083, 0.3389], ["O", 0.6836, 0.4218, 0.8288], ["Al", 0.0987, 0.2458, 0.6661], ["O", 0.567, 0.9485, 0.8791], ["O", 0.9319, 0.2206, 0.3973], ["O", 0.5937, 0.8024, 0.7786], ["O", 0.7772, 0.5852, 0.2834], ["Al", 0.2272, 0.2609, 0.7683], ["O", 0.1782, 0.2074, 0.5599], ["O", 0.6199, 0.7183, 0.3026], ["O", 0.4959, 0.065, 0.3131], ["Al", 0.2436, 0.0122, 0.8191], ["O", 0.1848, 0.8364, 0.7932], ["O", 0.2414, 0.4239, 0.6497], ["O", 0.0668, 0.2189, 0.7325], ["Al", 0.8396, 0.5158, 0.4919], ["O", 0.7892, 0.7285, 0.8737], ["O", 0.8687, 0.2765, 0.2778], ["Ga", 0.1874, 0.8155, 0.6285], ["Ga", 0.5982, 0.5379, 0.3036], ["Ga", 0.9094, 0.4296, 0.6168], ["Ga", 0.9547, 0.5945, 0.3904], ["Al", 0.408, 0.4879, 0.681], ["Al", 0.0491, 0.8467, 0.5276], ["O", 0.4626, 0.2041, 0.5877], ["N", 0.2397, 0.1065, 0.7638], ["O", 0.9144, 0.41, 0.4626], ["N", 0.9382, 0.3226, 0.6643], ["Al", 0.1096, 0.2692, 0.3965], ["Al", 0.3194, 0.3414, 0.3246], ["O", 0.1902, 0.8551, 0.5613], ["O", 0.0162, 0.6157, 0.2828], ["Ga", 0.6583, 0.894, 0.8381], ["O", 0.4062, 0.4171, 0.5482], ["Ga", 0.8783, 0.1351, 0.7612], ["N", 0.9542, 0.0905, 0.6345], ["O", 0.075, 0.972, 0.8521], ["Ga", 0.5706, 0.5374, 0.5136], ["Al", 0.2401, 0.3521, 0.5174], ["O", 0.5035, 0.6602, 0.7031], ["Al", 0.6432, 0.3085, 0.5617], ["Al", 0.5342, 0.2998, 0.8717], ["N", 0.1541, 0.6802, 0.3832], ["Ga", 0.2086, 0.1096, 0.4345], ["O", 0.9606, 0.7561, 0.3597], ["N", 0.4001, 0.117, 0.857], ["O", 0.7996, 0.8141, 0.6759], ["O", 0.1726, 0.2665, 0.4591], ["Ga", 0.8394, 0.4403, 0.2908], ["Al", 0.692, 0.0715, 0.5251], ["O", 0.2507, 0.7344, 0.4837], ["O", 0.6032, 0.1706, 0.5178], ["Al", 0.8039, 0.1197, 0.6498], ["Al", 0.6008, 0.5895, 0.8657], ["Al", 0.9957, 0.0904, 0.5677], ["Al", 0.8177, 0.2962, 0.4114], ["Al", 0.5005, 0.8547, 0.5878], ["Ga", 0.1355, 0.0304, 0.3117], ["N", 0.8586, 0.0038, 0.82], ["N", 0.1001, 0.9154, 0.4592], ["O", 0.6759, 0.4529, 0.5245], ["O", 0.2385, 0.1908, 0.6553], ["Al", 0.5378, 0.3621, 0.4122], ["Al", 0.4496, 0.6719, 0.2751], ["Al", 0.3547, 0.2801, 0.6013], ["O", 0.3518, 0.4276, 0.744], ["N", 0.8803, 0.7291, 0.7755], ["N", 0.3575, 0.7399, 0.3162], ["Ga", 0.673, 0.8373, 0.712], ["O", 0.421, 0.675, 0.5952], ["N", 0.4882, 0.1386, 0.692], ["N", 0.4184, 0.9479, 0.4205], ["Ga", 0.4876, 0.9169, 0.3528], ["O", 0.4006, 0.2059, 0.4457], ["Al", 0.2524, 0.7372, 0.7634], ["Ga", 0.9691, 0.3348, 0.515], ["O", 0.9713, 0.6557, 0.5277], ["Ga", 0.7694, 0.8826, 0.3259], ["O", 0.6492, 0.2859, 0.4175], ["Ga", 0.2794, 0.0792, 0.6994], ["N", 0.7789, 0.8539, 0.402], ["O", 0.4915, 0.4089, 0.6512], ["N", 0.1062, 0.8874, 0.6747], ["O", 0.6441, 0.0261, 0.2308], ["Ga", 0.4809, 0.2214, 0.3021], ["Al", 0.4576, 0.6147, 0.7698], ["O", 0.8496, 0.3736, 0.5525], ["O", 0.7184, 0.3799, 0.6241], ["O", 0.3803, 0.8866, 0.6249], ["N", 0.16, 0.1457, 0.3689], ["O", 0.9341, 0.9109, 0.2911], ["N", 0.7504, 0.4283, 0.7325], ["N", 0.1746, 0.3, 0.8321], ["Ga", 0.937, 0.4378, 0.7196], ["Al", 0.5371, 0.0745, 0.8565], ["O", 0.6579, 0.7218, 0.5], ["Ga", 0.9127, 0.8014, 0.4218], ["N", 0.1556, 0.4611, 0.5358], ["O", 0.1536, 0.8766, 0.2931], ["Ga", 0.7442, 0.3172, 0.7932], ["O", 0.0866, 0.6297, 0.7277], ["O", 0.9726, 0.9154, 0.571], ["Ga", 0.5033, 0.0807, 0.6256], ["Ga", 0.1397, 0.6561, 0.537], ["O", 0.6184, 0.1232, 0.7934], ["Ga", 0.0403, 0.1223, 0.8491], ["Al", 0.5486, 0.0336, 0.7337], ["O", 0.2779, 0.5991, 0.7903], ["Al", 0.9509, 0.7467, 0.2941], ["Ga", 0.7779, 0.0272, 0.4046], ["N", 0.4473, 0.7144, 0.2095], ["H", 0.9371, 0.2785, 0.301], ["H", 0.7233, 0.0454, 0.21], ["H", 0.4802, 0.8185, 0.2049], ["H", 0.3497, 0.6581, 0.1944], ["H", 0.4183, 0.4086, 0.9154], ["H", 0.8198, 0.7489, 0.9087], ["H", 0.7103, 0.2406, 0.9193], ["H", 0.4954, 0.7307, 0.8998]]}, "definitions": "The barrier for holes is the channel's valence edge less the insulator's, and that for electrons is the insulator's conduction edge less the channel's. By our own rule, the glass's valence edge passes over one filled level for every 20 anions, which in oxides usually puts it 0.2 to 0.7 eV under the highest, and with nitrogen can put it further. Its conduction edge passes over up to as many empty levels that are spread over fewer than ten atoms.", "run_times": ["r²SCAN and HSE06 on the channel in our DFT code, 2 runs (3 to 12 atoms): 22 to 28 s each on 16 vCPUs (AMD EPYC, Intel Xeon).", "melt, quench and vibrations of the glass with PET-MAD, 6 runs (129 atoms): 1,003 to 2,839 s each on 4 vCPUs (AMD EPYC, Intel Xeon).", "r²SCAN relaxation of the glass in our DFT code, 6 runs (129 atoms): 113 to 293 s each on 16 vCPUs (AMD EPYC, Intel Xeon).", "levels of the glass in our DFT code, once with HSE06 and twice with dielectric-dependent PBE0, 6 runs (129 atoms): 234 to 451 s each on 16 vCPUs (AMD EPYC).", "melt and quench of the film with PET-MAD, 16 runs (154 atoms): 1,710 to 3,673 s each on 4 vCPUs (AMD EPYC, Intel Xeon).", "relaxation of the sheet on the film with PET-MAD and D3, 16 runs (190 atoms): 431 to 1,202 s each on 4 vCPUs (AMD EPYC, Intel Xeon).", "r²SCAN+rVV10 relaxation of the stack in our DFT code, 16 runs (190 atoms): 59 to 179 s each on 16 vCPUs (AMD EPYC, Intel Xeon)."]}